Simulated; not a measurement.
{"formula": "NiPt2Zn", "space_group": "Cmmm", "property": "magnetocrystalline anisotropy and orbital moments", "method": {"name": "r²SCAN with spin–orbit coupling, in the projected form, by second variation, summed by tetrahedra", "program": "dft", "known_error": "On 20 ferromagnetic metals in our tests, given their measured structures and orders, it had the measured easy direction for 16 and the anisotropy constant within a factor of two for 10, but another order can reverse its sign. r²SCAN has no unique form for spins that can tilt. On 60 random magnets with small cells, in the DFT code but with smearing, older PAW data and coarser k-meshes, the spin–orbit part in its multicollinear form, which we trust less, differed from the projected form's by a median of 21%, and had the other sign for 6. In the projected form, second variation came within 10% of self-consistent runs for 56 of the 58 of those that had both."}, "notes": ["The anisotropy field is 2K/M, the magnetic hardness is √(K/μ₀M²), and the bound on the energy product is for a coercivity as large as that field.", "The anisotropy is for 0 K, and includes the dipolar energy. We haven't tested the orbital moments against measurements.", "The remaining notes are on the crystal's structure and ground state.", "r²SCAN can give a metal moments that are too large, or that the real one lacks, and can choose the wrong order."], "caution": "Some of these results are doubtful; see the notes after them.", "values": {"anisotropy_constant_MJ_per_m3": 0.93, "anisotropy_energy_meV_per_magnetic_atom": 0.32, "easy_axis": "c", "hard_axis": "a", "direction_is_clear_of_the_k_point_error": true, "anisotropy_field_T": 9.1, "magnetic_hardness_parameter": 4.21, "bound_on_the_energy_product_kJ_per_m3": 13, "spin_magnetisation_T": 0.26, "orbital_moments_μB": {"spins along c": {"Ni": 0.023, "Pt": 0.046}, "spins along b": {"Ni": 0.052, "Pt": 0.04}}}, "structure": {"cell": {"a": 5.559, "b": 7.02, "c": 2.787}, "sites": [["Ni", "2a", 0, 0, 0], ["Pt", "4f", 0.25, 0.25, 0.5], ["Zn", "2b", 0.5, 0, 0]], "relaxed_in": "r²SCAN", "starting_structure": "a calculated one from the Alexandria database"}, "ground_state": {"method": "r²SCAN", "program": "dft", "energy_above_hull_meV_per_atom": 6, "magnetic_order": "ferromagnetic", "kind_of_order_is_decided_in_this_method": false}, "notes_on_the_results": {"notes": ["Spin–orbit coupling is added to the collinear state by second variation. In r²SCAN the spin moments within atomic spheres are Ni 0.94, Pt 0.18 μB.", "The easiest direction is c. Spins along b cost 0.315 meV per magnetic atom more, and along a, the hardest, 2.279. The barrier between the first two is K = 0.93 MJ/m³, to within about 0.18 from the k-points and how they are summed.", "In meV per magnetic atom, the energy along b less that along c is made of +0.305 from spin–orbit coupling in second variation with smearing, +0.007 from removing the smearing and +0.003 from the dipolar fields between the atoms (without a sample's shape). Half the change in each element's spin–orbit energy is Ni −0.795, Pt +1.139, Zn −0.007. That splits what two elements cause together equally between them, and would add up to the first part if second order were exact.", "Orbital moments are means over a site's atoms, projected on orthogonalised (Löwdin) atomic orbitals, in second variation, and positive where parallel to the atom's spin.", "The elements' parts nearly cancel, so second variation may be far off a self-consistent result.", "The dipolar part is summed over the spin density of the run without spin–orbit coupling. It leaves out each atom's field on itself, taking an atom to be all the points that lie nearest to it.", "In its projected form, r²SCAN sees the spin density only along the direction that is being tested, so a tilt of the spins away from that direction has no exchange field.", "The finest k-mesh has 18,522 points. The directions' energies are summed on it by tetrahedra, which have no smearing but converge more slowly with the k-mesh. The density, the spin and orbital moments and the elements' shares have a Gaussian smearing of 0.1 eV. The PAW data and the cutoff, of 627 eV, are the defaults of the DFT code.", "The remaining notes are on the crystal's structure and ground state.", "The magnetic order is undecided, since the lowest states are too close to rank with confidence."]}, "run_times": {"this_property": ["r²SCAN single point (4 atoms, 686 k-points, spin-polarised): 19 s on 4 vCPUs (Intel Xeon).", "NumPy and SciPy, dipolar sum over the spin density: 1 s on 4 vCPUs (Intel Xeon).", "r²SCAN single point with force-theorem magnetic anisotropy, continued from the converged state, 2 runs (4 atoms, 686 k-points, spin-polarised): 1.7 min (5,488-point k-mesh for the non-self-consistent bands) and 3.7 min (18,522-point k-mesh for the non-self-consistent bands) on 4 vCPUs (Intel Xeon).", "Together these used 23 vCPU-minutes."]}}